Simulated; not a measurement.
{"formula": "MnCoP", "space_group": "Pnma", "property": "dilute substitutional solute", "of": {"solute": "Hf"}, "method": {"name": "r²SCAN supercell, relaxed in a fixed cell and corrected for its strain", "program": "dft", "known_error": "In pure non-magnetic metals, plain r²SCAN missed 22 measured heats of solution by 0.13 eV on average and up to 0.5, 32 changes of volume by 0.6 Å³ and up to 3.8, with transition metals' the worst, and 18 bindings with a vacancy by 0.07 eV and up to 0.2, and all three heats at saturation were 0.3 to 0.7 eV too high; no compound was checked; no magnet was checked in this functional."}, "notes": ["One atom of Hf took the place of one of Mn or Co or P in a ferromagnetic supercell of 72 atoms that repeats every 9.5 Å, and the atoms were relaxed in the fixed cell. Each of three unlike sites was calculated.", "The remaining notes are on the crystal's structure and ground state.", "r²SCAN can give a metal moments that are too large, or that the real one lacks, and can choose the wrong order.", "r²SCAN's large moments on Mn made several metals' volumes over 5% too large in our tests."], "structure": {"cell": {"a": 5.926, "b": 3.45, "c": 6.631}, "sites": [["Mn", "4c", 0.0263, 0.25, 0.1683], ["Co", "4c", 0.1413, 0.25, 0.5659], ["P", "4c", 0.269, 0.25, 0.8748]], "relaxed_in": "r²SCAN", "starting_structure": "a measured one from the Crystallography Open Database"}, "values": {"replaces": "Mn", "heat_of_solution_from_its_element_eV": -1.52, "chemical_potential_of_the_replaced_atom_for_that_heat_from_its_element_eV": -0.91, "heat_of_solution_at_saturation_eV": 0.77, "change_of_volume_Å3_per_solute_atom": 9.2, "solute_moment_μB": -0.1}, "ground_state": {"method": "r²SCAN", "program": "dft", "energy_above_hull_meV_per_atom": 0, "magnetic_order": "ferromagnetic"}, "notes_on_the_results": {"notes": ["Its heat of solution on Mn is −1.52 eV, counted from hcp Hf (space group P6_3/mmc), so dissolving it gives off heat. That is for the growth of the host that favours the solute most, with a chemical potential, counted from the element at 0 K, of −0.91 eV for Mn, in equilibrium with solid CoP from the Materials Project. The heat would be 1.82 eV on Co and 2.81 eV on P, in the growth that favours each. So those differences needn't be site preferences. The Hf prefers the site of Mn to that of Co by 3.79 eV where the host is grown poorest in Mn, the site of Mn to that of Co by 2.97 eV where it is poorest in Co, and the site of Mn to that of Co by 3.46 eV where it is poorest in P. At saturation the heat on Mn is 0.77 eV, with chemical potentials, counted from the elements at 0 K, of −1.81 eV for Hf and −0.44 eV for Mn, in equilibrium with solid HfCoP from the Materials Project. The higher the heat at saturation, the less dissolves.", "With the Hf on Mn, relaxing moves the nearest atoms: 5 P by 0.08 Å outwards; 6 Co by 0.03 Å outwards on average; 2 Mn by 0.03 Å outwards. The Hf ends 0.05 Å off the site, and as nearest neighbours has 5 P at 2.55 to 2.58 Å, 6 Co at 2.68 to 2.78 Å and 2 Mn at 2.90 Å. By the cell's stress and the host's bulk modulus, each atom of Hf would swell the crystal by 9.2 Å³, or 81% of a mean atom's volume. For the fixed cell's strain, 0.04 eV has been taken off its energy there. For a large misfit, larger cells changed the heats by up to 0.2 eV in our three tests, and may change them by more. The Hf has a moment of 0.11 μB, against the host's. It changes the crystal's net moment by −3.57 μB.", "On Co the Hf would change the volume by +19.3 Å³, has next to no moment, and has 4 P at 2.41 to 2.47 Å, 2 Co at 2.58 Å and 6 Mn at 2.75 to 2.79 Å. On P it would change the volume by +15.0 Å³, has a moment of 0.17 μB against the host's, and has 4 Co at 2.35 to 2.42 Å and 5 Mn at 2.59 to 2.67 Å.", "No site between the atoms was calculated. Each cell was relaxed again after the Hf had been pushed 0.3 Å off its place, so that no symmetry could hold it. That gained no more than 0.02 eV. A lower form may still have been missed. Zero-point motion and the entropy of vibrations are left out."]}, "run_times": {"this_property": ["Choice of a supercell: 2 s on 16 vCPUs (AMD EPYC).", "r²SCAN single point, 6 runs (spin-polarised): from 78 s (12 atoms, 1,152 k-points) to 22 min (72 atoms, 192 k-points) on 16 vCPUs, summing to 59 min.", "r²SCAN relaxation in a fixed cell, 9 runs (72 atoms, 24 k-points, spin-polarised): from 3.3 min (5 steps) to 4.4 min (7 steps) on 16 vCPUs, summing to 36 min.", "Together these used 25 vCPU-hours.", "Its runs, timed or not, include those on the perfect crystal, but not any shared ones behind its elements' energies and its competing phases."]}}